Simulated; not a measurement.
{"property": "hyperfine couplings of a paramagnetic defect, as ESR and ENDOR would see them", "host": "wurtzite GaN", "formula": "GaN", "defect": "Mn on a site of Ga next to an interstitial Li", "symbol": "Mn_Ga–Li_i", "charge": 0, "spin_S": "5/2", "method": "Every coupling is calculated by DFT, and not measured, in the plane-wave PAW program VASP 6.6.1 (a patched build), with the tensors as in Szász, Hornos, Marsman and Gali (Phys. Rev. B 88, 075202). Each is under its method's name: the screened hybrid HSE06; DD-PBE0, an unscreened hybrid with a share of 1/ε∞ = 0.184 of exact exchange (with ε∞ from r²SCAN in our DFT code); the meta-GGA r²SCAN; or the GGA PBEsol. With less exact exchange a trapped carrier tends to spread further. The cell has 156 sites, on r²SCAN's lattice from our DFT code, with the Γ point alone, a cutoff of 435 eV and the PAW files Ga_d_GW, Li_sv_GW, Mn_pv and N. The starting structure and the spin came from an earlier search over sites, shapes and spins, in r²SCAN and HSE06 in our DFT code. HSE06 relaxed it at that spin, aiming at forces under 0.05 eV/Å. Each method was then made self-consistent at that one structure and spin, from HSE06's orbitals. To show the one k-point's error, which is probably smaller in the hybrids, PBEsol was also run on a 2×2×2 Monkhorst–Pack mesh. The contact term includes VASP's perturbative term for the core's polarisation at Mn and N, which VASP finds with a GGA's potential in every method. It leaves out the frozen core's polarisation at Ga. No zero-field splitting is given, since this method can't give one for spins on heavier atoms or on separate anions. The calculation is scalar-relativistic, with no spin–orbit coupling, and so has no g shift and no orbital term. It has no vibrations either. Nuclear spins, moments and abundances are from EasySpin's table, after Stone (IAEA INDC(NDS)-0658 and 0650).", "lab_check": "For transition-metal guests' own nuclei, the method missed its check against 28 measured couplings: HSE06's median error in a coupling's size was 39%, with 8 within 30%. DD-PBE0's was 39%, r²SCAN's 51% and PBEsol's 48%. Even the 16 d³ and d⁵ ions of V to Fe, which have little orbital moment, were all too small in size in HSE06, by 30 to 57%. The 5 d⁷ and d⁸ ions of Co, Ni and Cu, whose orbital term is left out, were all too large, by 15 to 216%. For nuclei other than transition-metal guests' own, the method passed its check against 73 measured couplings of 45 centres: HSE06's median error in a coupling's size was 7%, with 65 within 30%. DD-PBE0's was 7%, r²SCAN's 10% and PBEsol's 19%. HSE06's median error in 16 measured quadrupole couplings' sizes was 8%, and 58 of 71 centres had the point group of their source's model. Signs weren't checked, and many of the measured values were read from abstracts or from others' tables. Another 8 measured centres have no finished calculation.", "known_error": "In tests in HSE06 on a few centres, the largest coupling of the atom with the most spin changed by up to 7% in a cell twice as large (5 centres, in SiC, AlN, Si₃N₄ and HfO₂), by up to 3% with a higher cutoff and finer grids (9 centres), and by under 1% when relaxed further (10). In the first two of those tests, weaker couplings changed by up to 11% and 6%. All of those were at the Γ point. For five more centres in smaller cells of InGaZnO₄, In₂O₃ and ZnO, three of them at a mean-value point, the higher cutoff and finer grids changed none by over 4%. In narrower gaps the spin reaches further, and the errors are larger: for Se⁺ in Si, in PBEsol, 512 sites on a mesh changed the nearest Si's coupling by about 20%, and a weaker one by over a factor of two. Each PAW file was tested on a few small radicals or free ions, against all-electron X2C in PySCF in the same functional, with the coupling's operator by our own code. Each isotope below has VASP's error in a for the worst test with s-like spin, and for the worst with pure p or d spin, whose a comes from polarisation alone, where there was such a test. Those errors are percentages of the all-electron HSE06 value, and a positive one lies on the side away from zero. With p or d spin, much of r²SCAN's and PBEsol's difference from HSE06 in a is this error in the core's treatment, so b and the atoms' spins compare the functionals more fairly. The field gradients weren't tested in that way. Quadrupole couplings of B, Zn, Ga, Ge and In may be somewhat off. Searching 61 defects again, with three times the random moves, found a lower state at 7 of their 183 stable charges (4%).", "definitions": "Couplings are for H = S·A·I, with the state's whole spin S, and include the sign of the isotope's magnetic moment. The isotropic part a is the contact term. The axial part b is half of the dipolar principal value of largest size, so an axial tensor has a + 2b along its axis and a − b across it. At g = 2, 28.0 MHz splits a line by 1 mT. Vzz is the electric field gradient's principal value of largest size, and η is |Vxx − Vyy|/|Vzz|. In the methods other than HSE06, b and Vzz are from the principal values whose axes lie nearest to HSE06's. An atom's spin is the net spin, in electrons, of all the space that is nearer to it than to any other atom, so a vacancy's is shared among its neighbours. The parts by angular momentum are those within its PAW sphere, which misses much of a diffuse orbital and can take in some of a neighbour's. Places are in Å from the defect's middle. They and the axes are in the Cartesian frame of the primitive cell below. A small v is a vacancy.", "notes": ["Spin lies in the d shell of Mn. Except in high-spin d⁵ and octahedral d³, the missing orbital term can change its couplings by up to a factor of three, or even their sign.", "The quadrupole coupling of Li may be somewhat too large. "], "structure_in_HSE06": {"in_words": "One Li lies between the sites, with 3 N at 1.94 to 1.99 Å, 1 Mn at 2.31 Å and 5 Ga at 2.33 to 2.45 Å. One Mn lies on a 4-fold site of Ga, with 4 N at 1.99 to 2.15 Å and 1 Li at 2.31 Å. Those two atoms are 2.31 Å apart.", "atoms_as_element_x_y_z_spin": ["Li 0.84 -0.48 0.63 0.04", "Mn -0.84 0.48 -0.63 4.53", "N -0.66 0.38 1.51 0.06", "N -2.48 1.43 -1.24 0.07", "N 2.45 0.39 1.41 0.00", "N 0.89 -2.32 1.41 0.00", "N -0.67 -1.53 -1.17 0.06", "N 0.99 1.35 -1.17 0.06", "Ga 0.89 -2.46 -0.60 0.01", "Ga 2.58 0.46 -0.60 0.01", "Ga -0.76 -1.46 2.14 0.01", "Ga 0.88 1.39 2.14 0.01", "Ga 2.53 -1.46 2.12 0.00", "N 2.48 -1.43 -1.15 0.00"]}, "spin_on_all_atoms_by_element": {"HSE06": {"Ga": 0.11, "Li": 0.04, "Mn": 4.53, "N": 0.32}, "DD-PBE0": {"Ga": 0.12, "Li": 0.04, "Mn": 4.49, "N": 0.35}, "r²SCAN": {"Ga": 0.13, "Li": 0.04, "Mn": 4.44, "N": 0.4}, "PBEsol": {"Ga": 0.17, "Li": 0.04, "Mn": 4.29, "N": 0.49}, "PBEsol on the mesh": {"Ga": 0.18, "Li": 0.05, "Mn": 4.3, "N": 0.48}}, "isotopes": {"⁵⁵Mn": {"I": "5/2", "γ/2π_MHz/T": 10.529, "Q_barn": 0.33, "natural_abundance_percent": 100.0, "tests_on_radicals": {"with pure d spin": {"all_electron_a_in_HSE06_MHz": -291, "VASP's_error_percent": {"HSE06": -9, "r²SCAN": 13, "PBEsol": 0}}}}, "⁷Li": {"I": "3/2", "γ/2π_MHz/T": 16.548, "Q_barn": -0.04, "natural_abundance_percent": 92.41, "tests_on_radicals": {"with s-like spin": {"all_electron_a_in_HSE06_MHz": 385, "VASP's_error_percent": {"HSE06": -5, "r²SCAN": -7, "PBEsol": -4}}}}, "⁶⁹Ga": {"I": "3/2", "γ/2π_MHz/T": 10.248, "Q_barn": 0.171, "natural_abundance_percent": 60.108, "tests_on_radicals": {"with s-like spin": {"all_electron_a_in_HSE06_MHz": 1783, "VASP's_error_percent": {"HSE06": -1, "r²SCAN": -3, "PBEsol": 0}}, "with pure p spin": {"all_electron_a_in_HSE06_MHz": -310, "VASP's_error_percent": {"HSE06": 22, "r²SCAN": 31, "PBEsol": 5}}, "VASP's_error_in_b_in_HSE06_percent": -2}}, "¹⁴N": {"I": "1", "γ/2π_MHz/T": 3.078, "Q_barn": 0.02044, "natural_abundance_percent": 99.632, "tests_on_radicals": {"with s-like spin": {"all_electron_a_in_HSE06_MHz": 127, "VASP's_error_percent": {"HSE06": 2, "r²SCAN": 13, "PBEsol": 5}}, "with pure p spin": {"all_electron_a_in_HSE06_MHz": 26.2, "VASP's_error_percent": {"HSE06": 6, "r²SCAN": 67, "PBEsol": 22}}, "VASP's_error_in_b_in_HSE06_percent": 3}}}, "about_the_shells": "No symmetry was imposed on the runs. The approximate point group has those of the crystal's operations that keep the nearby atoms within 0.07 Å (0.2 Å in a flexible network, if its bonds match), and the main spins and their couplings within 15%, in HSE06 or on a mesh if one was run. Spins and tensors are averaged over it, since the supercell and its k-point often have less symmetry than the defect. Where they split like nuclei by more than that, the group found is too low. A shell is the nuclei of one element that lie about as far from the defect's middle and whose principal values match within about 5% of the largest, by symmetry or by chance. Its values are their mean, and its place, neighbours and axis are those of one of them. Only the defect's own atoms, those with the most spin and the most strongly coupled are given, and none that lies nearly as close to the defect's image in the next cell. The values are for one frozen structure, whose spin can be gathered on fewer atoms than ESR finds. A real centre that hops or tunnels between like distortions shows their average, and one on another of the host's sites may differ.", "approximate_point_group": "Cs", "shells": [{"nucleus": "⁵⁵Mn", "count": 1, "role": "the defect's own and the one with the most spin in HSE06", "place_Å": "-0.84 0.48 -0.63", "neighbours": "4 N at 1.99 to 2.15 Å and 1 Li at 2.31 Å", "spin_on_each_atom": {"HSE06": 4.529, "DD-PBE0": 4.485, "r²SCAN": 4.437, "PBEsol": 4.295, "PBEsol on the mesh": 4.298}, "spin_in_its_sphere_in_HSE06": {"s": 0.033, "p": 0.072, "d": 4.282}, "isotropic_a_MHz": {"HSE06": -90.0, "DD-PBE0": -84.8, "r²SCAN": -53.9, "PBEsol": -64.8, "PBEsol on the mesh": -66.2}, "core's_part_of_a_in_HSE06_MHz": -223, "axial_b_MHz": {"HSE06": -0.61, "DD-PBE0": -0.47, "r²SCAN": -0.5, "PBEsol": 0.18, "PBEsol on the mesh": 0.17}, "principal_values_in_HSE06_MHz": [-91.3, -90.0, -88.9], "quadrupole_coupling_eQVzz/h_MHz": {"HSE06": -43.5, "DD-PBE0": -42.9, "r²SCAN": -43.3, "PBEsol": -39.9, "PBEsol on the mesh": -40.3}, "η_in_HSE06": 0.49}, {"nucleus": "⁷Li", "count": 1, "role": "the defect's own", "place_Å": "0.84 -0.48 0.63", "from_the_nearest_atom_with_the_most_spin_Å": 2.31, "neighbours": "3 N at 1.94 to 1.99 Å, 1 Mn at 2.31 Å and 5 Ga at 2.33 to 2.45 Å", "spin_on_each_atom": {"HSE06": 0.037, "DD-PBE0": 0.039, "r²SCAN": 0.038, "PBEsol": 0.045, "PBEsol on the mesh": 0.045}, "spin_in_its_sphere_in_HSE06": {"s": 0.001, "p": 0.003}, "isotropic_a_MHz": {"HSE06": 2.47, "DD-PBE0": 2.61, "PBEsol": 2.81, "PBEsol on the mesh": 2.95}, "axial_b_MHz": {"HSE06": 2.38, "DD-PBE0": 2.37, "r²SCAN": 2.35, "PBEsol": 2.29, "PBEsol on the mesh": 2.29}, "principal_values_in_HSE06_MHz": [7.23, 0.14, 0.03], "axis_of_b_in_HSE06": "0.72 -0.41 0.56", "quadrupole_coupling_eQVzz/h_MHz": {"HSE06": -0.14, "DD-PBE0": -0.14, "r²SCAN": -0.15, "PBEsol": -0.13, "PBEsol on the mesh": -0.13}}, {"nucleus": "⁶⁹Ga", "count": 2, "place_Å": "2.58 0.46 -0.60", "from_the_nearest_atom_with_the_most_spin_Å": 3.42, "neighbours": "4 N at 1.90 to 2.02 Å and 1 Li at 2.33 Å", "spin_on_each_atom": {"HSE06": 0.008, "DD-PBE0": 0.009, "r²SCAN": 0.01, "PBEsol": 0.012, "PBEsol on the mesh": 0.012}, "spin_in_its_sphere_in_HSE06": {"s": 0.003, "p": 0.004, "d": 0.002}, "isotropic_a_MHz": {"HSE06": 12.0, "DD-PBE0": 13.1, "r²SCAN": 15.5, "PBEsol": 18.0, "PBEsol on the mesh": 17.6}, "axial_b_MHz": {"HSE06": 0.69, "DD-PBE0": 0.71, "r²SCAN": 0.71, "PBEsol": 0.76, "PBEsol on the mesh": 0.75}, "principal_values_in_HSE06_MHz": [13.3, 11.5, 11.0], "axis_of_b_in_HSE06": "0.93 -0.30 0.22", "quadrupole_coupling_eQVzz/h_MHz": {"HSE06": 24.7, "DD-PBE0": 24.5, "r²SCAN": 24.1, "PBEsol": 23.6, "PBEsol on the mesh": 23.7}, "η_in_HSE06": 0.8}, {"nucleus": "⁶⁹Ga", "count": 2, "place_Å": "-2.33 3.19 -0.53", "from_the_nearest_atom_with_the_most_spin_Å": 3.09, "neighbours": "4 N at 1.90 to 1.96 Å", "spin_on_each_atom": {"HSE06": 0.012, "DD-PBE0": 0.013, "r²SCAN": 0.014, "PBEsol": 0.018, "PBEsol on the mesh": 0.018}, "spin_in_its_sphere_in_HSE06": {"s": 0.003, "p": 0.003, "d": 0.004}, "isotropic_a_MHz": {"HSE06": 10.3, "DD-PBE0": 11.1, "r²SCAN": 12.6, "PBEsol": 14.5, "PBEsol on the mesh": 14.8}, "axial_b_MHz": {"HSE06": 0.73, "DD-PBE0": 0.74, "r²SCAN": 0.73, "PBEsol": 0.79, "PBEsol on the mesh": 0.78}, "principal_values_in_HSE06_MHz": [11.8, 10.0, 9.12], "axis_of_b_in_HSE06": "-0.20 0.95 0.22", "quadrupole_coupling_eQVzz/h_MHz": {"HSE06": -10.5, "DD-PBE0": -10.4, "r²SCAN": -10.0, "PBEsol": -9.69, "PBEsol on the mesh": -9.72}, "η_in_HSE06": 0.62}, {"nucleus": "⁶⁹Ga", "count": 1, "place_Å": "-2.33 1.35 -3.14", "from_the_nearest_atom_with_the_most_spin_Å": 3.04, "neighbours": "4 N at 1.91 to 1.97 Å", "spin_on_each_atom": {"HSE06": 0.008, "DD-PBE0": 0.009, "r²SCAN": 0.009, "PBEsol": 0.012, "PBEsol on the mesh": 0.012}, "spin_in_its_sphere_in_HSE06": {"s": 0.002, "p": 0.002, "d": 0.003}, "isotropic_a_MHz": {"HSE06": 8.37, "DD-PBE0": 8.93, "r²SCAN": 9.83, "PBEsol": 10.8, "PBEsol on the mesh": 11.5}, "axial_b_MHz": {"HSE06": 0.73, "DD-PBE0": 0.74, "r²SCAN": 0.72, "PBEsol": 0.78, "PBEsol on the mesh": 0.78}, "principal_values_in_HSE06_MHz": [9.83, 8.02, 7.27], "axis_of_b_in_HSE06": "0.19 -0.11 0.98", "quadrupole_coupling_eQVzz/h_MHz": {"HSE06": -6.5, "DD-PBE0": -6.39, "r²SCAN": -6.04, "PBEsol": -5.95, "PBEsol on the mesh": -5.81}, "η_in_HSE06": 0.91}, {"nucleus": "⁶⁹Ga", "count": 2, "place_Å": "0.90 3.15 -0.52", "from_the_nearest_atom_with_the_most_spin_Å": 3.18, "neighbours": "4 N at 1.92 to 1.96 Å", "spin_on_each_atom": {"HSE06": 0.009, "DD-PBE0": 0.01, "r²SCAN": 0.01, "PBEsol": 0.014, "PBEsol on the mesh": 0.014}, "spin_in_its_sphere_in_HSE06": {"s": 0.002, "p": 0.002, "d": 0.003}, "isotropic_a_MHz": {"HSE06": 7.09, "DD-PBE0": 7.66, "r²SCAN": 8.34, "PBEsol": 9.61, "PBEsol on the mesh": 10.9}, "axial_b_MHz": {"HSE06": 0.53, "DD-PBE0": 0.54, "r²SCAN": 0.51, "PBEsol": 0.55, "PBEsol on the mesh": 0.55}, "principal_values_in_HSE06_MHz": [8.16, 6.98, 6.14], "axis_of_b_in_HSE06": "0.30 0.94 0.20", "quadrupole_coupling_eQVzz/h_MHz": {"HSE06": -9.93, "DD-PBE0": -9.75, "r²SCAN": -9.42, "PBEsol": -8.94, "PBEsol on the mesh": -8.93}, "η_in_HSE06": 0.43}, {"nucleus": "⁶⁹Ga", "count": 2, "place_Å": "0.90 1.33 -3.10", "from_the_nearest_atom_with_the_most_spin_Å": 3.14, "neighbours": "4 N at 1.93 to 1.96 Å", "spin_on_each_atom": {"HSE06": 0.006, "DD-PBE0": 0.006, "r²SCAN": 0.007, "PBEsol": 0.009, "PBEsol on the mesh": 0.009}, "spin_in_its_sphere_in_HSE06": {"s": 0.002, "p": 0.001, "d": 0.002}, "isotropic_a_MHz": {"HSE06": 6.62, "DD-PBE0": 7.1, "r²SCAN": 7.74, "PBEsol": 8.57, "PBEsol on the mesh": 9.54}, "axial_b_MHz": {"HSE06": 0.59, "DD-PBE0": 0.59, "r²SCAN": 0.56, "PBEsol": 0.61, "PBEsol on the mesh": 0.61}, "principal_values_in_HSE06_MHz": [7.79, 6.36, 5.7], "axis_of_b_in_HSE06": "-0.30 -0.15 0.94", "quadrupole_coupling_eQVzz/h_MHz": {"HSE06": -5.43, "DD-PBE0": -5.34, "r²SCAN": -5.12, "PBEsol": -4.99, "PBEsol on the mesh": -4.91}, "η_in_HSE06": 0.16}, {"nucleus": "¹⁴N", "count": 1, "place_Å": "-0.66 0.38 1.51", "from_the_nearest_atom_with_the_most_spin_Å": 2.15, "neighbours": "1 Li at 1.94 Å, 3 Ga at 1.94 to 1.95 Å and 1 Mn at 2.15 Å", "spin_on_each_atom": {"HSE06": 0.058, "DD-PBE0": 0.063, "r²SCAN": 0.069, "PBEsol": 0.081, "PBEsol on the mesh": 0.081}, "spin_in_its_sphere_in_HSE06": {"s": 0.004, "p": 0.018}, "isotropic_a_MHz": {"HSE06": 2.6, "DD-PBE0": 2.72, "r²SCAN": 3.77, "PBEsol": 3.08, "PBEsol on the mesh": 2.92}, "core's_part_of_a_in_HSE06_MHz": -0.27, "axial_b_MHz": {"HSE06": 0.39, "DD-PBE0": 0.41, "r²SCAN": 0.43, "PBEsol": 0.44, "PBEsol on the mesh": 0.45}, "principal_values_in_HSE06_MHz": [3.38, 2.26, 2.16], "axis_of_b_in_HSE06": "-0.01 0.01 1.00", "quadrupole_coupling_eQVzz/h_MHz": {"HSE06": -1.34, "DD-PBE0": -1.32, "r²SCAN": -1.3, "PBEsol": -1.17, "PBEsol on the mesh": -1.2}, "η_in_HSE06": 0.17}], "agreement_between_methods": {"about": "Each is against HSE06. The overlap is 1 − Σ|s − s′|/Σ(|s| + |s′|) over all atoms, and is 1 where their spins are the same. The counts and the mean are over the shells above that have a principal value of 5 MHz or more in HSE06, and the mean is of the changes' sizes, in the principal value whose axis lies nearest to that of HSE06's largest.", "DD-PBE0": {"overlap_of_the_atoms'_spins": 0.99, "shells_with_the_same_sign_of_a": "7 of 7", "same_strongest_shell": true, "mean_change_in_the_largest_principal_value_percent": 6}, "r²SCAN": {"overlap_of_the_atoms'_spins": 0.98, "shells_with_the_same_sign_of_a": "6 of 6", "same_strongest_shell": true, "mean_change_in_the_largest_principal_value_percent": 22}, "PBEsol": {"overlap_of_the_atoms'_spins": 0.95, "shells_with_the_same_sign_of_a": "7 of 7", "same_strongest_shell": true, "mean_change_in_the_largest_principal_value_percent": 28}}, "host_crystal": {"space_group": "P6_3mc", "primitive_cell_Å": ["3.1839 0.0000 0.0000", "-1.5920 2.7574 0.0000", "0.0000 0.0000 5.1846"], "supercell_matrix": [[3, -1, 1], [-2, -3, 2], [1, -2, -2]], "nearest_image_Å": 12.6}, "run_times": ["a rough start in PBEsol or PBEsol+U, an HSE06 relaxation, and the couplings in HSE06 and then in the three other methods, and in PBEsol on a mesh, in VASP (157 atoms): 7,810 s on 32 vCPUs (AMD EPYC)."]}